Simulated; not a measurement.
{"formula": "BaCuRuF7", "space_group": "Cc", "property": "relaxed structure and formation energy", "method": {"name": "r²SCAN", "program": "dft", "known_error": "On oxides and halides in our tests, it missed measured formation enthalpies by 0.07 eV per atom and volumes by 1% on average. Its competing phases and elements may have used any of our builds. Put on one zero, their energies agreed within 0.13 meV per atom in nine of ten, but about one magnetic run in fifty ended in another state."}, "notes": ["A learned potential took the relaxation's first steps, and DFT finished it. No distortion of lower symmetry was looked for, except any that an order of spins or orbitals brings, so the crystal may be unstable against one.", "The hull is built from a list of measured and predicted phases of these elements, in the same method. Most of those were relaxed by a learned potential and then loosely by DFT, which in a few left the potential's cell as it was.", "In our tests the cohesive energies of 22 transition metals missed by 0.4 eV per atom on average, and a compound carries its elements' errors in proportion.", "A label such as F1 counts that element's sites, in the structure's order.", "The formation energy is relative to bcc Ba, fcc Cu, hcp Ru and F₂ molecules.", "Our list of phases has no other structure of this formula, so none was compared.", "The calculation leaves out spin–orbit coupling, which is strong on Ru, and can change or remove the moments, and with them the order and any gap.", "r²SCAN can choose the wrong magnetic order, or give one to a crystal that really has none."], "caution": "Some of these results are doubtful; see the notes after them.", "values": {"formation_energy_eV_per_atom": -2.58, "energy_above_hull_meV_per_atom": 39, "cohesive_energy_eV_per_atom": 4.42, "band_gap_eV": 0.64, "gap_is_direct": true, "least_direct_gap_eV": 0.64, "density_g_per_cm3": 5.4, "volume_Å3_per_atom": 13.38, "magnetic_order": "ferromagnetic", "kind_of_order_is_decided_in_this_method": true, "net_moment_μB_per_formula_unit": 2.0, "dimensions_of_bonding": 3, "is_polar": true, "nearest_neighbours_Å": {"Cu–F": 1.86, "Ru–F": 1.94, "Ba–F": 2.66}, "neighbours": {"Ba": "12 F at 2.66 to 3.13 Å [BaF₁₂ anticuboctahedron; 2 more F at 3.73 to 3.81 Å]", "Cu": "6 F (5 at 1.86 to 2.10 and 1 at 2.46 Å) [CuF₆ octahedron, uneven bonds, angles 75 to 105°]", "Ru": "6 F at 1.94 to 2.05 Å [RuF₆ octahedron, angles 85 to 97°]", "F1 and F4": "1 Cu at 1.95 to 2.10 Å, 1 Ru at 1.99 to 2.02 Å (Cu–F–Ru 103 to 129°) and 2 Ba at 2.84 to 3.13 Å", "F2": "2 Cu at 1.94 and 2.08 Å (117° apart) and 1 Ba at 2.80 Å", "F3": "1 Ru at 1.94 Å and 2 Ba at 2.72 and 2.78 Å", "F5": "1 Ru at 1.95 Å, 1 Cu at 2.46 Å (Ru–F–Cu 93°) and 2 Ba at 2.86 and 2.90 Å", "F6": "1 Cu at 1.86 Å and 2 Ba at 2.66 and 2.70 Å", "F7": "2 Ru at 2.00 and 2.05 Å (129° apart) and 1 Ba at 3.00 Å"}, "shortest_distances_of_other_pairs_Å": {"Cu–Ru": 3.22, "Cu–Cu": 3.42, "Ru–Ru": 3.65, "Ba–Ru": 3.74, "Ba–Cu": 3.81}, "lowest_mixture_of_other_formulas": [{"formula": "BaRuF6", "space_group": "R-3", "share_of_atoms": 0.6, "formation_energy_eV_per_atom": -2.916, "structure_is_from": "our own calculations"}, {"formula": "Ba2Cu5F14", "space_group": "C2/c", "share_of_atoms": 0.263, "formation_energy_eV_per_atom": -2.527, "structure_is_from": "the Materials Project"}, {"formula": "CuF2", "space_group": "P2_1/c", "share_of_atoms": 0.113, "formation_energy_eV_per_atom": -1.833, "structure_is_from": "the Materials Project"}, {"formula": "Ru", "share_of_atoms": 0.025}], "energy_above_that_mixture_meV_per_atom": 39}, "structure": {"cell": {"a": 10.822, "b": 10.066, "c": 5.642, "beta": 119.44}, "sites": [["Ba", "4a", 0, 0.1818, 0], ["Cu", "4a", 0.1906, 0.404, 0.6244], ["Ru", "4a", 0.3185, 0.1151, 0.8638], ["F", "4a", 0.0132, 0.3105, 0.5169], ["F", "4a", 0.1248, 0.4253, 0.2386], ["F", "4a", 0.1286, 0.0493, 0.7466], ["F", "4a", 0.2608, 0.2852, 0.9731], ["F", "4a", 0.265, 0.1936, 0.5095], ["F", "4a", 0.3749, 0.457, 0.7252], ["F", "4a", 0.3749, 0.0554, 0.2415]], "relaxed_in": "r²SCAN", "before_relaxation": {"source": "a calculated one from the Open Quantum Materials Database", "space_group": "Cc", "cell": {"a": 10.571, "b": 9.814, "c": 5.511, "beta": 118.78}, "sites": [["Ba", "4a", 0, 0.1842, 0], ["Cu", "4a", 0.1914, 0.403, 0.6247], ["Ru", "4a", 0.32, 0.1165, 0.8666], ["F", "4a", 0.0117, 0.2971, 0.5061], ["F", "4a", 0.1223, 0.4276, 0.2282], ["F", "4a", 0.1283, 0.0446, 0.7524], ["F", "4a", 0.2559, 0.2832, 0.9857], ["F", "4a", 0.2609, 0.1959, 0.4976], ["F", "4a", 0.3835, 0.457, 0.737], ["F", "4a", 0.3839, 0.0515, 0.2514]]}}, "notes_on_the_results": {"notes": ["Through its 12 F, Ba shares faces with 1 Cu and 1 Ru, edges with 4 Ba, 2 Cu and 2 Ru, and corners with 2 Ba, 3 Cu and 3 Ru. Through its 6 F, Cu shares a face with 1 Ba, edges with 2 Ba and 1 Ru, and corners with 3 Ba, 2 Cu (Cu–F–Cu 117°) and 1 Ru. Through its 6 F, Ru shares a face with 1 Ba, edges with 2 Ba and 1 Cu, and corners with 3 Ba, 1 Cu and 2 Ru (Ru–F–Ru 129°).", "The band gap is direct, at Γ. Both edges of the gap belong to the minority spin. The valence bands are as high at a point near k = (0.43, 0, −0.24), to within 0.01 eV. The conduction bands are as low at the zone-boundary point k = (0, 1, 0), to within 0.01 eV. Here k is in the reciprocal axes of the conventional cell.", "Without a U, the gap in r²SCAN of a compound with moments on an open d shell can be several times too narrow."]}, "run_times": {"relaxation_and_ground_state": ["The learned potential PET-MAD, first guess at the structure, which DFT may not use (20 atoms): 20 s on 4 vCPUs (Intel Xeon).", "r²SCAN single point, 2 runs (20 atoms): 33 s (75 k-points, light settings) and 73 s (36 k-points, spin-polarised) on 4 vCPUs (AMD EPYC).", "r²SCAN single point, 16 runs (spin-polarised): from 17 s (20 atoms, 80 k-points, light settings) to 74 s (40 atoms, 72 k-points) on 16 vCPUs (AMD EPYC), summing to 9.6 min.", "r²SCAN relaxation (20 atoms, 75 k-points, spin-polarised, 8 steps): 81 s on 16 vCPUs (AMD EPYC).", "r²SCAN single point with band energies, 2 runs (20 atoms, 144 k-points, spin-polarised): 56 s (bands at 26 k-points) and 91 s (bands at 172 k-points) on 16 vCPUs (AMD EPYC).", "Together these used 3.7 vCPU-hours."]}}